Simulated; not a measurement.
{"formula": "Ba2SrTeO6", "space_group": "R-3", "property": "point defect", "of": {"defect": "Pr on Sr's site"}, "method": {"name": "r²SCAN supercell at one k-point, searched from several starting structures in PBEsol, corrected for its size, and set against HSE06's band edges, with the 4f electrons of Pr held in the core, as many as Pr³⁺ has", "program": "VASP 6.6.1, with our DFT code for the band edges and the permittivity, and pydefect 0.10.1 for the correction", "known_error": "This sort of defect wasn't checked systematically, but donors' levels deeper than 0.1 eV were 0.4 eV from measured ones on average, and anion vacancies' 0.6 eV; any level at which the 4f shell of Pr gains or loses an electron is missing, and so is any charge that needs one; formation energies were 0.5 eV off for Schottky and Frenkel pairs, nearly all in halides, and a like calculation of neutral oxygen vacancies was 0.8 eV off."}, "notes": ["Charges from +1 to −1 were calculated, in a supercell of 60 atoms whose images lie 10.4 Å apart. There, at one mean-value k-point, away from Γ, VASP relaxed ten defect structures with PBEsol, and then, with r²SCAN, the best at each charge that the defect held. A relaxation stops, often at its first step in the second functional, once it is predicted to gain under 4 meV more in the first or 8 meV in the second, and that gain is counted. One that runs out of steps may have up to 50 meV left. The size correction (after Kumagai and Oba) uses a static permittivity of 15.0 to 19.5 by axis.", "Only the nearest neighbours are listed, so longer bonds may be left out.", "The remaining notes are on the crystal's structure and ground state.", "The gap in r²SCAN is typically 20 to 30% too narrow, by our tests."], "caution": "Some of these results are doubtful; see the notes after them.", "structure": {"cell": {"a": 6.113, "c": 14.745}, "sites": [["Ba", "6c", 0, 0, 0.2516], ["Sr", "3a", 0, 0, 0], ["Te", "3b", 0, 0, 0.5], ["O", "18f", 0.0399, 0.4721, 0.2422]], "relaxed_in": "r²SCAN", "starting_structure": "a calculated one from the Materials Project"}, "values": {"stable_charges": null, "transition_levels": null, "formation_energy_with_fermi_level_at_valence_band_top_eV": null, "formation_energy_with_fermi_level_in_mid_gap_eV": null}, "ground_state": {"method": "r²SCAN", "program": "our DFT code", "energy_above_hull_meV_per_atom": 0, "magnetic_order": "none"}, "notes_on_the_results": {"notes": ["The band edges are HSE06's, by our DFT code, 5.3 eV apart. Aligned by the mean electrostatic potential, HSE06's valence-band top lies 0.80 eV below r²SCAN's, and its conduction-band bottom 0.24 eV above r²SCAN's, whose gap is 4.24 eV with the supercell's settings. These values leave out spin–orbit coupling, which hardly changes the ground state's gap. Unless it is said below, a deep level stays put while those edges move, so its depth changes by that edge's shift.", "The defect's levels aren't settled, since at a charge of −1 a run didn't finish or didn't settle.", "The study goes on without counting those runs of the defect, so none of the numbers below is settled. As the Fermi level rises through the gap, the defect's charge goes from +1 to 0, then −1. (+1/0) lies 4.17 eV above the valence-band top and 1.11 eV below the conduction-band bottom: its electron traps itself on and around one Te (one with 6 O neighbours). That comes from the closed shell's own orbital, counted from the band edge, which avoids the self-interaction that spreads such a carrier. This level moves with that edge, so HSE06's shift is no part of its depth. In our tests an electron that spreads this far over its neighbours came out up to 1 eV deeper than in HSE06, where that charge often wasn't stable. (0/−1) isn't settled: it comes out 4.66 eV above the valence-band top and 0.62 eV below the conduction-band bottom, but would move towards the trapped electron's level by as much as that one is too deep. The crossing (+1/−1) doesn't depend on that, and lies 4.42 eV above the valence-band top. A missing state could only deepen the donor level.", "At a charge of +1, it has 6 O at 2.35 Å, where Sr had 6 O at 2.41 Å. At a charge of −1, it has 6 O at 2.16 to 2.39 Å, where Sr had 6 O at 2.41 Å. At a charge of 0 the defect has the trapped electron. 27% of its orbital is on one Te, with 63% in all on six O nearby. The Te's 6 bonds to O, of 1.92 to 1.96 Å, lengthen by between 0.05 and 0.21 Å.", "Formation energy, not settled: −0.54 eV with the Fermi level in mid-gap (−3.18 eV at the valence-band top and 0.38 eV at the conduction-band bottom), under the conditions of growth that favour the defect most, with chemical potentials, counted from the elements at 0 K, of −5.83 eV for Pr and −4.77 eV for Sr, in equilibrium with solid Ba₃TeO₆ (structure by analogy), solid BaTe from the Materials Project, solid BaTeO₃ from the Materials Project and solid Pr₆TeO₁₂ (structure by analogy). Where the energy is below zero, the defect would form until it had moved the Fermi level. The competing phases have Pr only as trivalent, so a real phase with another valence could raise the defect's least cost.", "At a charge of 0 the defect can capture a hole from the valence-band top, which frees 4.17 eV. Its luminescence isn't settled, since its levels aren't, so these numbers are only for information. The atoms then move, by 2.7 amu^½ Å in mass-weighted distance, and give 1.57 eV to phonons, so the emission peaks at 2.60 eV. Of that relaxation, 0.35 eV is the correction for the cell's size, mostly for the ions' polarisation beyond it. The motion and its forces are only those within the cell. By the forces that set off that motion, the phonons' mean energy is 70 meV, and so the Huang–Rhys factor is 22. That makes the band 0.78 eV wide at half its height in the cold, and 0.83 eV at 300 K. The two states' parabolas cross 1.1 eV up, which is the classical barrier to capture without light. Any error in HSE06's gap passes into these energies.", "At a charge of −1 at least one starting structure didn't settle, or rearranged the whole cell, and is left out. The 4f electrons of Pr are held in the core, so any band edge, level or trapping that they would bring is left out."]}, "run_times": {"this_property": ["Our DFT code, r²SCAN single point (10 atoms, 4×4×4 k-mesh): 6 s on 4 vCPUs (AMD EPYC).", "Our DFT code, HSE06 single point with band energies (10 atoms, 3×3×3 k-mesh, bands at 4 k-points): 30 s on 16 vCPUs (AMD EPYC).", "Our DFT code, r²SCAN single point with band energies (10 atoms, 5×5×5 k-mesh, bands at 4 k-points): 7 s on 4 vCPUs (AMD EPYC).", "Our DFT code, r²SCAN DFPT Γ-point phonons, permittivity and Born charges with their ground state (10 atoms, 4×4×4 k-mesh, further k-points of its own for the field's response): 24 s on 16 vCPUs (AMD EPYC).", "pydefect, finite-size charge corrections, 12 runs: 2 to 3 s each on 4 vCPUs, summing to 25 s.", "Its runs, timed or not, include those on the perfect crystal, and any on an element, but not those behind its hull of competing phases."]}}